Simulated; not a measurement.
{"formula": "Fe2NiPd9", "space_group": "P4/mmm", "property": "Bader charges", "method": {"name": "r²SCAN, with Bader's analysis of the density", "program": "our DFT code", "known_error": "In our tests on over 100 crystals, our DFT code's and VASP's mean charges of an element differed by 0.01 e in the median, and by about 0.3 e at most, in perchlorates, where our DFT code's match a calculation with all the electrons."}, "notes": ["Sites are numbered by element in the order of the structure's list, and are given only where an element's atoms differ by 0.05 e or more.", "A Bader charge is not an oxidation state: in a salt it's usually smaller, and in an alloy it also counts how the atoms share the space.", "Our own script averages the atoms' charges, and gives any maximum of the density on a bond between two like atoms of a non-metal or metalloid to those atoms.", "Electrons between the atoms, as in an electride, count as an atom's unless the density has a maximum there.", "The remaining notes are on the crystal's structure and ground state.", "r²SCAN puts the magnetic metals Cr, Fe and Co too low in energy beside many of their compounds, so one that has been made can seem unstable, most of all where that element is among its competing phases.", "r²SCAN can give a metal moments that are too large, or that the real one lacks, and can choose the wrong order."], "structure": {"cell": {"a": 3.856, "c": 11.516}, "sites": [["Fe", "2g", 0, 0, 0.3296], ["Ni", "1a", 0, 0, 0], ["Pd", "1c", 0.5, 0.5, 0], ["Pd", "2e", 0, 0.5, 0.5], ["Pd", "2h", 0.5, 0.5, 0.3334], ["Pd", "4i", 0, 0.5, 0.1671]], "relaxed_in": "r²SCAN", "starting_structure": "a calculated one from the Alexandria database"}, "values": {"mean_charges_e": {"Fe": 0.85, "Ni": 0.38, "Pd": -0.23}, "charges_of_unlike_sites_e": {"Pd1": -0.17, "Pd2": -0.27, "Pd3": -0.26, "Pd4": -0.21}, "mean_basin_volumes_Å3": {"Fe": 10.7, "Ni": 11.3, "Pd": 15.4}}, "ground_state": {"method": "r²SCAN", "program": "our DFT code", "energy_above_hull_meV_per_atom": 38, "magnetic_order": "ferromagnetic"}, "run_times": {"this_property": ["Our DFT code, r²SCAN single point with Bader charges (12 atoms, 486 k-points, spin-polarised): 5.8 min on 16 vCPUs (AMD EPYC)."]}}